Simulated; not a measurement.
{"formula": "K4(Se2)(SeH)2", "space_group": "C2/m", "property": "electric field gradients and quadrupole couplings", "method": {"name": "r²SCAN+rVV10", "program": "dft", "known_error": "In our tests on 74 crystals, 83 quadrupole couplings of various elements lay typically 10% from the measured ones, and within 25% four times in five, though small ones can be far off."}, "notes": ["The gradients are for atoms at rest. Vzz is the tensor's principal value of largest size. A coupling is the size of eQVzz/h, for the isotope's tabulated quadrupole moment Q (Stone, IAEA, INDC(NDS)-0833, 2021). A site's number counts its element's sites in the structure's order.", "Our tests had no ²H.", "The remaining notes are on the crystal's structure and ground state.", "The gap in r²SCAN+rVV10 is typically 20 to 30% too narrow, by our tests."], "caution": "Some of these results are doubtful; see the notes after them.", "structure": {"cell": {"a": 11.316, "b": 4.781, "c": 11.101, "beta": 111.41}, "sites": [["K", "4i", 0.0842, 0, 0.3946], ["K", "4i", 0.3248, 0, 0.8769], ["H", "4i", 0.3113, 0, 0.2177], ["Se", "4i", 0.0441, 0, 0.9168], ["Se", "4i", 0.3638, 0, 0.3602]], "relaxed_in": "r²SCAN+rVV10", "starting_structure": "a calculated one from the Alexandria database"}, "values": {"sites": {"K1": {"Vzz_1e21_V_per_m2": 0.74, "asymmetry": 0.91, "Vzz_axis": "along b", "isotope": "39K", "quadrupole_coupling_size_MHz": 1.08, "highest_NQR_line_MHz": 0.611}, "K2": {"Vzz_1e21_V_per_m2": -0.59, "asymmetry": 0.52, "Vzz_axis": "along b", "isotope": "39K", "quadrupole_coupling_size_MHz": 0.859, "highest_NQR_line_MHz": 0.449}, "H": {"Vzz_1e21_V_per_m2": 1.75, "asymmetry": 0.06, "isotope": "2H", "quadrupole_coupling_size_MHz": 0.121, "highest_NQR_line_MHz": 0.093}, "Se1": {"Vzz_1e21_V_per_m2": 62.1, "asymmetry": 0.04}, "Se2": {"Vzz_1e21_V_per_m2": 43.1, "asymmetry": 0.04}}}, "ground_state": {"method": "r²SCAN+rVV10", "program": "dft", "energy_above_hull_meV_per_atom": 35, "magnetic_order": "none"}, "notes_on_the_results": {"notes": ["Where the asymmetry is near 1, Vzz's sign and axis say little."]}, "run_times": {"this_property": ["r²SCAN+rVV10 single point with electric field gradients (10 atoms, 128 k-points): 38 s on 4 vCPUs (Intel Xeon)."]}}